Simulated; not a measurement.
{"formula": "KSi2P3", "space_group": "C2/c", "property": "the gap in a hybrid that is tuned to an exact condition in this crystal", "method": {"name": "an optimally tuned hybrid, starting from the crystal as relaxed in r²SCAN", "program": "Our DFT code; Quantum ESPRESSO 7.5 and the patched development version 8.0dev_s227 for the tuning; Wannier90 4.0.3", "run_in": "an optimally tuned hybrid", "in_general": "It is a PBE-based variant of Wing et al.'s hybrid (arXiv:2012.03278). Exact exchange has a share 1/ε∞ at long range. At short range it is tuned until removing an electron from a valence Wannier function costs its level's depth. Elements beyond Ni bring spin–orbit coupling. On 16 simple solids' measured cells, ours missed measured gaps by 0.13 eV on average, 0.4 at worst, allowing for omitted zero-point motion. Quantum ESPRESSO gives the energies, Wannier90 the function, pydefect the images' term and our DFT code the bands. Our own scripts find the share and the function's level and spread, and take spin–orbit coupling and off-mesh edges from a simpler hybrid.", "caveats": ["With r²SCAN's permittivity in place of a hybrid's, this version's gaps lay 0.1 eV under the published method's on average in 16 solids, and 0.3 eV under at most."]}, "notes": ["The crystal as relaxed in r²SCAN was calculated, with no atom moved, in a hybrid based on PBE whose share of exact exchange changes smoothly with the distance between electrons, from one value to another, and is half-way at 1.3 Å. That distance, set by a range parameter of 0.2 per bohr, is held fixed. Quantum ESPRESSO and Wannier90 tuned the share, and our DFT code gave the bands.", "The share at short range was tuned on a Wannier function of the topmost isolated valence bands (9 per formula unit), the one whose mean level was highest in a first trial. Its centre is at P, and its spread is 2.97 Å²."], "values": {"band_gap_by_the_optimally_tuned_hybrid_in_eV": 1.96, "excess_of_the_least_direct_gap_over_the_band_gap_by_the_optimally_tuned_hybrid_in_eV": 0.1, "tuned_share_of_exact_exchange_at_short_range_in_%": 26.3, "spread_of_the_Wannier_function_that_it's_tuned_on_in_Å²": 2.97}, "structure": {"cell": {"a": 10.17, "b": 10.169, "c": 21.15, "beta": 96.91}, "sites": [["K", "8f", 0.0791, 0.1877, 0.0678], ["K", "8f", 0.1703, 0.4371, 0.432], ["Si", "4e", 0, 0.0605, 0.25], ["Si", "4e", 0, 0.5643, 0.25], ["Si", "8f", 0.0311, 0.1876, 0.874], ["Si", "8f", 0.2191, 0.4376, 0.6265], ["Si", "8f", 0.2481, 0.1876, 0.75], ["P", "8f", 0.0786, 0.3129, 0.5637], ["P", "8f", 0.1019, 0.4306, 0.185], ["P", "8f", 0.1155, 0.0554, 0.6838], ["P", "8f", 0.1345, 0.1942, 0.3151], ["P", "8f", 0.1487, 0.3197, 0.8162], ["P", "8f", 0.1719, 0.0624, 0.9364]], "relaxed_in": "r²SCAN", "starting_structure": "a measured one from the Crystallography Open Database"}, "notes_on_the_results": {"notes": ["At long range the share is 14.1%, the inverse of the electronic permittivity, which by perturbation theory in r²SCAN is 7.07, the mean of the principal values 6.00, 7.60 and 7.61.", "In exact theory, taking an electron out of the highest filled level costs just that level's depth. A solid's bands are too spread out to show whether a hybrid obeys this, so it is asked of the function. In a cell of 96 atoms, with 0.15 eV added for the hole's periodic images, taking the electron out cost 0.01 eV more than the depth at a share of 26%, and 0.06 eV less than the depth at a share of 30%. A straight line through those gives the tuned share, 26.3%. An error of a tenth in the images' term would move that by 1.0 points.", "Band gap in the tuned hybrid, without spin–orbit coupling: 1.96 eV, indirect, from a point near k = (0.27, 0.27, 0) to Γ. At their nearest, the two edges' k-points lie 0.23 Å⁻¹ apart. The least direct gap is 2.06 eV, at Γ. Here k is in the reciprocal axes of the conventional cell."]}, "run_times": {"this_calculation": ["Our DFT code, r²SCAN DFPT permittivity and Born charges with their ground state (48 atoms, 24 k-points, further k-points of its own for the field's response): 2.4 min on 16 vCPUs (AMD EPYC).", "pydefect, image-charge correction: 2 s on 4 vCPUs (Intel Xeon).", "Our DFT code, PBE-based global hybrid single point with band energies (48 atoms, 9 k-points, bands at 6 k-points): 7.6 min on 32 vCPUs (Intel Xeon).", "Our DFT code, range-separated hybrid single point (48 atoms, 9 k-points): 2.3 min on 32 vCPUs (Intel Xeon)."]}}